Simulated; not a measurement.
{"formula": "CaMg6ZnO8", "space_group": "P4/mmm", "property": "lattice thermal conductivity", "of": {"temperature_K": 600}, "method": {"name": "the phonons' Boltzmann equation with three-phonon, four-phonon and isotope scattering, and wave-like tunnelling between branches, on forces from r²SCAN", "program": "The DFT code, phono3py 4.13 and FourPhonon 1.3, with our own scripts for the force constants", "known_error": "In our test of r²SCAN near 300 K on 7 crystals with such strongly damped phonons, it was typically a factor of 1.4 from the measured value, and mostly too low."}, "notes": ["Ca and Mg are ordered here on sites with like surroundings, over which a real sample may mix them at random. The conductivity is the ordered model's. Scattering by disorder is left out, so the disordered alloy's may be several times lower, above all where it mixes unlike masses.", "The conductivity is a mean over directions, for the perfect lattice as it is at 0 K, whether or not that survives to this temperature.", "The force constants were fitted to the forces in 68 randomly displaced supercells, with Born charges found by perturbation theory with r²SCAN.", "The strongest bonds set the cubic forces' share, which says little of a loosely held atom.", "The carriers' medians are weighted by the heat that each mode carries, and that of the free path needn't be the product of the other two. These medians follow whichever modes still carry the heat, so more scattering can raise them.", "Branches are counted from the lowest at each wavevector.", "The phonons' mesh has 405 wavevectors, and a listed mode's share of the heat is that of all its equivalent wavevectors together. The modes nearest Γ also stand for the longer waves that the mesh misses, so their shares, and those of the lowest frequencies, depend on the mesh. The four-phonon rates are sampled at random, so the lifetime and share of a mode that is scattered mostly that way can be far off.", "Tunnelling between branches is in the conductivity, and is left out of the shares of the heat and of the medians.", "This cell is nearly made up of copies of a smaller one, whose branches it folds together, so tunnelling's share isn't settled. In our test, on structures that a learned potential relaxed and with its forces, practically pure MgO, Si and AlN in cells of 16 to 64 atoms got 11 to 25% less conductivity than in their own cells, and up to 22% of it counted as tunnelling, against under 1%.", "An element's sites are numbered in the order in which the structure lists them.", "Wavevectors q are in the reciprocal axes of the conventional cell.", "The remaining notes are on the crystal's structure and ground state.", "The gap in r²SCAN is typically 20 to 30% too narrow, by our tests."], "caution": "Some of these results are doubtful; see the notes after them.", "values": {"conductivity_W_per_m_K": 5.8, "conductivity_by_axis_W_per_m_K": {"a": 5.7, "b": 5.7, "c": 5.9}, "isotopically_pure_conductivity_W_per_m_K": 5.8, "conductivity_in_100_nm_grains_W_per_m_K": 4.0, "frequency_below_which_heat_is_carried_in_100_nm_grains_cm-1": {"50%": 120, "90%": 386}, "percent_of_heat_by_the_lowest_three_branches_in_100_nm_grains": 60, "lattice_thermal_diffusivity_mm2_per_s": 1.5, "isochoric_heat_capacity_MJ_per_m3_K": 3.86, "heat_carriers": {"median_free_path_nm": 33, "median_speed_km_per_s": 5.2, "median_lifetime_ps": 7.2, "percent_of_heat_capacity_that_carries_half_the_heat": 0.22}, "frequency_below_which_heat_is_carried_cm-1": {"50%": 69, "90%": 327}, "percent_of_heat_by_frequency_cm-1": {"0 to 50": 34, "50 to 100": 26, "100 to 150": 14, "150 to 200": 6, "200 to 250": 5, "250 to 300": 3, "300 to 350": 3, "350 to 400": 3, "400 to 450": 3, "over 450": 3}, "percent_of_heat_by_branch": {"1": 22, "2": 43, "3": 10, "4": 2, "5": 2, "6": 1, "7 to 48": 20}, "modes_that_carry_the_most_heat": [{"branch": 2, "at": "q = (1/9, 0, 0)", "equivalent_wavevectors": 4, "frequency_cm-1": 48, "speed_km_per_s": 5.5, "lifetime_ps": 35, "percent_of_heat": 11.1}, {"branch": 1, "at": "q = (1/9, 0, 0)", "equivalent_wavevectors": 4, "frequency_cm-1": 47, "speed_km_per_s": 5.3, "lifetime_ps": 35, "percent_of_heat": 10.1}, {"branch": 2, "at": "q = (1/9, 0, 1/5)", "equivalent_wavevectors": 8, "frequency_cm-1": 64, "speed_km_per_s": 5.3, "lifetime_ps": 18, "percent_of_heat": 8.4}, {"branch": 2, "at": "q = (0, 0, 1/5)", "equivalent_wavevectors": 2, "frequency_cm-1": 44, "speed_km_per_s": 5.5, "lifetime_ps": 45, "percent_of_heat": 6.2}, {"branch": 1, "at": "q = (0, 0, 1/5)", "equivalent_wavevectors": 2, "frequency_cm-1": 44, "speed_km_per_s": 5.5, "lifetime_ps": 45, "percent_of_heat": 6.2}, {"branch": 2, "at": "q = (1/9, 1/9, 0)", "equivalent_wavevectors": 4, "frequency_cm-1": 68, "speed_km_per_s": 5.5, "lifetime_ps": 18, "percent_of_heat": 4.6}, {"branch": 3, "at": "q = (1/9, 0, 1/5)", "equivalent_wavevectors": 8, "frequency_cm-1": 100, "speed_km_per_s": 7.6, "lifetime_ps": 2.9, "percent_of_heat": 2.8}, {"branch": 2, "at": "q = (2/9, 1/9, 0)", "equivalent_wavevectors": 8, "frequency_cm-1": 104, "speed_km_per_s": 4.9, "lifetime_ps": 6.8, "percent_of_heat": 2.2}], "heat_capacity_weighted_anharmonic_linewidth_percent_of_frequency": 5.5, "that_linewidth_without_four_phonon_scattering_percent": 3.4, "cubic_forces_at_classical_thermal_displacements_percent_of_harmonic": 19, "four_phonon_percent_of_heat_carrying_phonons_scattering": 15, "tunnelling_percent_of_conductivity": null}, "structure": {"cell": {"a": 4.339, "c": 8.529}, "sites": [["Ca", "1a", 0, 0, 0], ["Mg", "1c", 0.5, 0.5, 0], ["Mg", "1d", 0.5, 0.5, 0.5], ["Mg", "4i", 0, 0.5, 0.2573], ["Zn", "1b", 0, 0, 0.5], ["O", "2e", 0, 0.5, 0.5], ["O", "2f", 0, 0.5, 0], ["O", "2g", 0, 0, 0.2635], ["O", "2h", 0.5, 0.5, 0.251]], "relaxed_in": "r²SCAN", "starting_structure": "a calculated one from the Alexandria database"}, "ground_state": {"method": "r²SCAN", "program": "dft", "energy_above_hull_meV_per_atom": 88, "magnetic_order": "none"}, "notes_on_the_results": {"notes": ["The conductivity would be 20% higher without four-phonon scattering, and unchanged in the relaxation-time approximation.", "Our own correction for the longest sound waves, which phono3py's mesh samples poorly, gives 18% of the conductivity.", "The grains' walls are taken to scatter every phonon. The conductivity in grains includes 1.1 W/(m K) of tunnelling, which was calculated again with the walls' scattering added to the modes' widths.", "Tunnelling isn't calculated again for the mean values without four-phonon scattering and with one isotope of each element, but is held at 1.1 W/(m K).", "By the fitted force constants, the lowest optical mode at Γ is 144 cm⁻¹, moving the atoms mostly perpendicular to c, with 71% of its kinetic energy on Zn, 11% on Mg and 11% on Ca; and the lowest mode of the waves that double the cell, at Z, is 96 cm⁻¹, moving the atoms mostly perpendicular to c, with 54% of its kinetic energy on Zn, 26% on Mg (16% on Mg3) and 20% on O. A mode can be low because its atoms are heavy, so these shares needn't show which atom is held most loosely.", "At 600 K its phonons are strongly damped. Heat then also shifts their frequencies, which is left out, and can change the value by a third or more.", "A separate calculation of its harmonic spectrum, by frozen waves, found no imaginary mode at its own wavevectors."]}, "run_times": {"this_property": ["Drawing of randomly displaced supercells: 2 s on 4 vCPUs (Intel Xeon).", "r²SCAN single point, 28 runs: from 9 s (48 atoms, 2×2×2 k-mesh) to 27 s (48 atoms, 12 k-points) on 4 vCPUs, summing to 7.5 min.", "r²SCAN single point, 44 runs: from 7 s (64 atoms, 2×2×2 k-mesh) to 23 s (80 atoms, 6 k-points) on 16 vCPUs, summing to 8.7 min.", "r²SCAN DFPT permittivity and Born charges with their ground state (16 atoms, 64 k-points, further k-points of its own for the field's response): 28 s on 16 vCPUs (Intel Xeon).", "phono3py and FourPhonon, phonon Boltzmann transport with three-phonon scattering and randomly sampled four-phonon processes, after a fit of force constants to given forces (16 atoms, 405 three-phonon q-points): 1.9 min on 16 vCPUs (AMD EPYC).", "Together these used 3.5 vCPU-hours."]}}